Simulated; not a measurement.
{"defect": "In in place of Hf", "place": "5.6 Å into the amorphous HfO₂ from interface 2, amorphous In₃GaZn₂O₈ over amorphous HfO₂", "stack": "amorphous HfO₂ on amorphous In₃GaZn₂O₈", "series": ["In on the Hf site of amorphous HfO₂ in a stack of amorphous HfO₂ on amorphous In₃GaZn₂O₈, by its depth at interface 2, amorphous In₃GaZn₂O₈ over amorphous HfO₂"], "model": "The clean cell has 260 atoms and is 11.0 × 11.0 Å in the plane. It repeats 14 Å of amorphous In₃GaZn₂O₈ and 12 Å of amorphous HfO₂, with no vacuum. The periodic stack has 14 Å of amorphous In₃GaZn₂O₈ and 12 Å of amorphous HfO₂, with two abrupt interfaces and no hydrogen. Both glasses were melted and quenched together, with walls to keep their cations from mixing, on the learned potential NEP89, and then annealed on the learned potential PET-MAD, while a restraint kept the layers from polarising along the normal. This one was chosen from 8 that r²SCAN relaxed, by their energies, gaps, built-in fields and odd coordinations. It was quenched as InGaZnO₄, and In then replaced half of the Ga, evenly in depth and on the sites with more neighbours. r²SCAN aged it by keeping whichever of 812 local disturbances lowered it, and relaxed its atoms and its period at a fixed area. The glass rearranged on that replacement, with atoms moving by up to 2.3 Å, so a site may have other neighbours than in the InGaZnO₄ stack. The disorder of so small a cell leaves a built-in field of about 0.4 V/nm in the amorphous In₃GaZn₂O₈, in r²SCAN. It is one model of many possible local structures.", "method": "Plane-wave PAW DFT in our DFT code, with waves that fade out about a cutoff of 510 eV and end at 561, the one k-point (¼, ¼, ¼) and 0.01 eV of Gaussian smearing. The meta-GGA r²SCAN and the screened hybrid HSE06 each relaxed all the atoms, at a fixed lattice. The learned potential PET-MAD, which knows no charge, relaxed 44 starts near this site and proposed 11 forms. Rough neutral single points, and then the relaxed states' orbitals, suggested which charges could be stable with the Fermi level between about -0.2 and 3.9 eV on HSE06's scale below. No charge past ±4 was tried, nor past ±2 in a cell that differs from the clean one only by an O atom or an added H. r²SCAN relaxed the likeliest forms, and some that were built by rule, with the charge +1, 0 or −1. In each charge that it held, it also relaxed any new form among the lowest two that another learned potential found from those forms and 32 or more distortions. That search had two rounds, whose starts and forms are counted together, repeats included. The second had more and other distortions, and handed up to twice as many forms to r²SCAN. HSE06 relaxed the lowest of them and further starts, with the charge +1, 0 or −1. Each charge's lowest state was then solved again, in every functional, with a free spin and a search for lower electronic states. A charge counts only if it stays at the defect. Its periodic images are removed by this study's own solution of Komsa and Pasquarello's model, with a Gaussian charge and a fitted dipole between layers of calculated permittivity, lined up at the far atoms. As a check, HSE06 relaxed each state again in a cell of twice the area, without that search. A layer's band edges are calculated apart, in the same functional on a k-mesh, and lined up by the potential at its inner atoms. They are the bulk material's, and lack a thin layer's confinement, though a monolayer's are those of the lone sheet. A crystal's have r²SCAN's shift from spin–orbit coupling, which nothing else has, and a glass's lie in the tails of its bands. No energy has vibrations or temperature.", "known_errors": "Against 10 measured levels of dangling bonds at Si and SiC under SiO₂, HSE06 was 0.58 eV off on average (28% of the gap). That failed our check, as it did no better between like cases than predicting no change. On Si its +1/0 levels were on average 0.31 eV too low (28%), and its 0/−1 levels 0.13 eV too high (12%). On SiC those of a C adatom over a second-layer C, which may not be the measured centre, were 2.01 eV too high (62%). Against 46 measured levels of main-group defects in bulk crystals, placed in the middle of such stacks' channels, HSE06 gave a value for 43, and was 0.13 eV off on average (7% of the gap). That missed our marks, but beat predicting no change between like cases. Against 24 measured levels of transition metals placed likewise, HSE06 was 0.18 eV off on average (13% of the gap). That passed our check. Against 9 measured levels in insulators, which are less surely assigned, HSE06 gave a value for 7, and was 0.54 eV off on average (8% of the insulator's calculated gap), mostly too low. That missed our marks, but beat predicting no change between like cases. Against 36 measured valence offsets at insulators, HSE06 was 0.73 eV off on average (36% of their size), mostly too low. That missed our marks, but beat predicting no change between like cases. HSE06's isotropic hyperfine couplings were a median of 22% from 9 measured ones. That missed our marks, but beat predicting no change between like cases. A 4×4 k-mesh moved r²SCAN's formation energies of seven defects by up to 0.03 eV (about 1%) in a stack on Si that is 12 Å wide, and a Si vacancy's by 0.18 eV (about 5%) in one of 11 Å. The search for forms had one round unless the method says two, and it can miss a lower one, above all in a glass. After one round, a harder search put some charge over 0.1 eV lower in r²SCAN in 18 of 70 random defects, by 0.55 eV on average (19% of those formation energies) and up to 1.3. After two, a third round did so in 8 of 50 others, by 0.47 eV on average (23% of those formation energies) and up to 1.0. A state with fewer than two unpaired electrons had our DFT code's light search for lower electronic states, and its standard one lowered none of 180 such states. In 139 defects, VASP's r²SCAN levels on the same structures differed by 0.02 eV on average (0.8% of the first layer's HSE06 gap).", "notes": ["In HSE06's charge +1 the stack's own anions have bonded to each other (O88–O202), which takes two holes. A level that makes such a bond may be the stack's own, and the search reaches it beside only some defects.", "The defect may have further levels in its own layer's wider gap, since a charge whose orbital lies in the bands of amorphous In₃GaZn₂O₈ can't be kept on it here.", "In HSE06 the valence band of amorphous HfO₂ reaches into the gap of amorphous In₃GaZn₂O₈, to 0.09 eV, so a level or a Fermi level under that lies in that band."], "conventions": "Edges, levels and orbitals count from each functional's own valence edge of amorphous In₃GaZn₂O₈, where that layer comes nearest to the defect. A formation energy has the Fermi level there, and exchanges atoms with tetragonal In and hcp Hf. A solid element has its r²SCAN structure, a dense k-mesh, and no spin unless it's Cr, Mn, Fe, Co or Ni. A hybrid's energy for a metal is a doubtful zero, as the program often warned there of an unstable state, and its search lowered Co and Ni by 0.1 to 0.3 eV an atom. Atoms keep their numbers in the clean stack. The near atoms' places count from the defect's centre, with z across the layers. Each is at its periodic image nearest that, so a bond may cross the cell's edge. An IAO charge is an atom's charge in our DFT code's intrinsic atomic orbitals. A distortion includes any shift of whole layers against each other, which so small a cell can exaggerate.", "the_site_in_the_clean_stack_in_HSE06": {"atoms": [{"atom": "Hf153", "bonds_angstrom": ["O 1.975", "O 2.026", "O 2.054", "O 2.077", "O 2.190", "O 2.220"], "iao_charge": 1.54}]}, "band_edges_eV": {"HSE06": {"amorphous In₃GaZn₂O₈": {"valence": 0.0, "conduction": 2.26}, "amorphous HfO₂": {"valence": 0.09, "conduction": 5.65}}, "HISS": {"amorphous In₃GaZn₂O₈": {"valence": 0.0, "conduction": 3.19}, "amorphous HfO₂": {"valence": 0.08, "conduction": 6.44}}, "TASK": {"amorphous In₃GaZn₂O₈": {"valence": 0.0, "conduction": 2.07}, "amorphous HfO₂": {"valence": -0.08, "conduction": 5.23}}, "r²SCAN": {"amorphous In₃GaZn₂O₈": {"valence": 0.0, "conduction": 1.18}, "amorphous HfO₂": {"valence": -0.01, "conduction": 4.43}}}, "lowest held charges as the Fermi level rises through the gap of amorphous In₃GaZn₂O₈": {"HSE06": ["+1", "−1"], "HISS": ["+1", "−1"], "TASK": ["+1", "−1"], "r²SCAN": ["+1", "−1"]}, "charge_transition_levels": [{"charges": "+1/0", "eV": {"HSE06": 1.52, "HISS": 1.87, "TASK": 0.42, "r²SCAN": 0.46}, "against amorphous In₃GaZn₂O₈": {"in the gap": ["HSE06", "HISS", "TASK", "r²SCAN"]}, "in_HSE06": {"both_charges_can_be_the_lowest": false, "mass_weighted_distortion_angstrom_root_u": 6.9, "note": "The two charges differ in their bonds, so the distortion and any relaxation energy include that rebonding, which may have a barrier.", "from the edges of amorphous In₃GaZn₂O₈, eV": {"over_valence": 1.52, "under_conduction": 0.75}, "from the edges of amorphous HfO₂, eV": {"over_valence": 1.42, "under_conduction": 4.13}, "eV in a cell of twice the area": 1.55}}, {"charges": "+1/−1", "eV": {"HSE06": 1.32, "HISS": 1.75, "TASK": 0.29, "r²SCAN": 0.41}, "against amorphous In₃GaZn₂O₈": {"in the gap": ["HSE06", "HISS", "TASK", "r²SCAN"]}, "in_HSE06": {"both_charges_can_be_the_lowest": true, "mass_weighted_distortion_angstrom_root_u": 10.1, "note": "The two charges differ in their bonds, so the distortion and any relaxation energy include that rebonding, which may have a barrier.", "from the edges of amorphous In₃GaZn₂O₈, eV": {"over_valence": 1.32, "under_conduction": 0.94}, "from the edges of amorphous HfO₂, eV": {"over_valence": 1.23, "under_conduction": 4.33}, "eV in a cell of twice the area": 1.36}}, {"charges": "0/−1", "eV": {"HSE06": 1.12, "HISS": 1.63, "TASK": 0.15, "r²SCAN": 0.36}, "against amorphous In₃GaZn₂O₈": {"in the gap": ["HSE06", "HISS", "TASK", "r²SCAN"]}, "in_HSE06": {"both_charges_can_be_the_lowest": false, "mass_weighted_distortion_angstrom_root_u": 5.7, "from the edges of amorphous In₃GaZn₂O₈, eV": {"over_valence": 1.12, "under_conduction": 1.14}, "from the edges of amorphous HfO₂, eV": {"over_valence": 1.03, "under_conduction": 4.52}, "at the fixed atoms of charge 0": {"vertical_level_eV": 2.53, "relaxation_energy_eV": 1.41}, "eV in a cell of twice the area": 1.16}}], "U = E(q+1) + E(q−1) − 2E(q), in eV, by q": {"0": {"HSE06": -0.39, "HISS": -0.24, "TASK": -0.26, "r²SCAN": -0.1}}, "charge_states": [{"charge": "+1", "formation_energy_eV": {"HSE06": 6.16, "HISS": 6.02, "r²SCAN": 6.96}, "in_HSE06": {"net_spin_moment_mu_B": 0, "atoms": [{"atom": "In261", "bonds_angstrom": {"O135": 2.049, "O71": 2.092, "O248": 2.123, "O202": 2.159, "O127": 2.229, "O184": 2.301}, "iao_charge": 1.17}], "new_bonds_angstrom": {"O71–In261": 2.09, "O88–O202": 1.45, "O127–In261": 2.23, "O135–In261": 2.05, "O184–In261": 2.3, "O202–In261": 2.16, "O248–In261": 2.12}, "largest_move_of_a_host_atom_angstrom": {"within 5 Å": 0.74, "beyond": 0.25}, "included_correction_for_periodic_images_eV": -0.02, "near_atoms_angstrom": {"In261": [0.06, 0.05, 0.0], "O135": [-1.28, 1.19, 1.06], "O202": [-0.71, -1.83, -0.72], "O248": [-0.98, 0.88, -1.65], "O71": [1.91, 0.62, 0.8], "O127": [1.46, -0.58, -1.61], "O184": [-0.43, -1.28, 1.81], "O88": [-0.89, -1.82, -2.15], "O223": [2.23, -2.4, 0.04], "Hf163": [1.02, -2.75, -1.58], "Hf165": [3.27, -0.58, -0.41], "Hf141": [-2.0, 0.12, 2.68], "O126": [-2.88, -1.25, 1.32], "O120": [0.76, 3.13, -1.12], "Hf166": [-1.74, -2.94, 0.96], "O200": [0.93, 2.99, 1.72], "Hf154": [2.4, 2.68, 0.14]}}, "change of HSE06's formation energy in a cell of twice the area, eV": -0.01, "higher_forms_without_the_electronic_search": {"r²SCAN": [{"eV_higher": 0.67, "net_spin_moment_mu_B": 0, "new_bonds_angstrom": {"O71–In261": 2.09, "O127–In261": 2.16, "O135–In261": 2.05, "O184–O202": 1.51, "O202–In261": 2.18, "O248–In261": 2.05}, "broken_bonds_angstrom": {"Hf141–O184": 2.96}}]}}, {"charge": "0", "formation_energy_eV": {"HSE06": 7.68, "HISS": 7.9, "r²SCAN": 7.42}, "in_HSE06": {"net_spin_moment_mu_B": 1, "atoms": [{"atom": "In261", "bonds_angstrom": {"O202": 2.047, "O135": 2.048, "O71": 2.113, "O248": 2.127, "O127": 2.26}, "iao_charge": 1.19}, {"atom": "O88", "bonds_angstrom": {"Hf178": 2.165, "Hf163": 2.244, "Hf164": 2.295}, "bond_angles_degrees": [93.2, 125.4, 141.4], "iao_charge": -0.43, "iao_charge_in_the_clean_stack": -0.76}], "new_bonds_angstrom": {"O71–In261": 2.11, "O127–In261": 2.26, "O135–In261": 2.05, "O202–In261": 2.05, "O248–In261": 2.13}, "largest_move_of_a_host_atom_angstrom": {"within 5 Å": 0.27, "beyond": 0.2}, "hirshfeld_spins": {"O88": 0.8}, "hyperfine_couplings_MHz": [{"atom": "O88", "isotope": "O-17", "isotropic": -49.8, "principal_values": [-311.1, 80.3, 81.4]}, {"atom": "O193", "isotope": "O-17", "isotropic": -10.9, "principal_values": [-24.4, -4.1, -4.1]}, {"atom": "O127", "isotope": "O-17", "isotropic": -7.6, "principal_values": [-18.9, -1.9, -1.9]}, {"atom": "O221", "isotope": "O-17", "isotropic": -4.2, "principal_values": [-16.8, 2.1, 2.2]}], "localised_orbitals": [{"eV": 2.27, "spin": "down", "filling": 0.0, "share_on_the_near_atoms": 0.81, "largest_shares": {"O88": 0.74}}], "included_correction_for_periodic_images_eV": -0.02, "near_atoms_angstrom": {"In261": [0.0, 0.0, 0.0], "O202": [-0.49, -1.96, -0.32], "O135": [-1.27, 1.18, 1.08], "O71": [1.87, 0.59, 0.79], "O248": [-0.95, 0.87, -1.69], "O127": [1.45, -0.57, -1.63], "O184": [-0.57, -1.2, 2.14], "Hf163": [0.89, -2.72, -1.55], "Hf165": [3.25, -0.61, -0.42], "O88": [-0.59, -1.65, -2.84], "O223": [2.31, -2.44, -0.02], "O126": [-2.91, -1.19, 1.31], "O120": [0.76, 3.13, -1.12], "Hf141": [-2.04, 0.15, 2.75], "Hf166": [-1.74, -2.86, 0.99], "O200": [0.94, 2.99, 1.72], "Hf154": [2.41, 2.66, 0.13], "Hf164": [-2.36, -0.19, -2.71], "Hf178": [0.11, -2.61, -4.65]}}, "change of HSE06's formation energy in a cell of twice the area, eV": 0.03}, {"charge": "−1", "formation_energy_eV": {"HSE06": 8.8, "HISS": 9.53, "r²SCAN": 7.77}, "in_HSE06": {"net_spin_moment_mu_B": 0, "atoms": [{"atom": "In261", "bonds_angstrom": {"O202": 2.035, "O135": 2.047, "O248": 2.092, "O71": 2.102, "O127": 2.243}, "iao_charge": 1.19}], "new_bonds_angstrom": {"O71–In261": 2.1, "O127–In261": 2.24, "O135–In261": 2.05, "O202–In261": 2.04, "O248–In261": 2.09}, "largest_move_of_a_host_atom_angstrom": {"within 5 Å": 0.35, "beyond": 0.15}, "included_correction_for_periodic_images_eV": 0.06, "near_atoms_angstrom": {"In261": [0.03, 0.07, -0.02], "O202": [-0.48, -1.89, -0.23], "O135": [-1.25, 1.19, 1.12], "O248": [-0.97, 0.88, -1.67], "O71": [1.88, 0.61, 0.8], "O127": [1.48, -0.54, -1.62], "O184": [-0.62, -1.21, 2.23], "Hf163": [0.77, -2.69, -1.58], "Hf165": [3.25, -0.62, -0.43], "O223": [2.3, -2.44, -0.05], "O88": [-0.64, -1.73, -2.81], "O120": [0.78, 3.1, -1.11], "O126": [-2.92, -1.17, 1.32], "Hf141": [-2.06, 0.17, 2.76], "Hf166": [-1.74, -2.83, 1.02], "O200": [0.94, 3.01, 1.73], "Hf154": [2.44, 2.66, 0.11]}}, "change of HSE06's formation energy in a cell of twice the area, eV": 0.07}], "to_add_to_HSE06's_formation_energies_eV": {"with Hf from amorphous HfO₂ that is in equilibrium with the element O": -10.39}, "agreement_of_the_functionals": {"formation_energies_of_one_sign": "3 of 3"}, "levels_in_a_second_code_eV": {"about": "Single points in VASP 6.6.1, at 600 eV in r²SCAN and 450 eV in HSE06, on the same structures, in the lowest of the spins tried and with no test of where the charge lies, with the same correction, and lined up with our DFT code's band edges by the middle of the clean cell's gap.", "r²SCAN": {"+1/0": 0.44, "+1/−1": 0.4, "0/−1": 0.36}}, "run_times": ["r²SCAN relaxation in our DFT code, 9 runs (260 atoms): 135 to 1,665 s each on 16 vCPUs (AMD EPYC, Intel Xeon, Intel Xeon 6975P-C).", "search of the defect's forms with the learned potential PET-MAD, 2 runs (260 atoms): 136 to 297 s each on 16 vCPUs (AMD EPYC).", "r²SCAN single point with a search for lower states in our DFT code, 4 runs (260 atoms): 209 to 366 s each on 32 vCPUs (AMD EPYC, AMD EPYC 9755).", "r²SCAN rough single points on the proposed forms in our DFT code, 3 runs (260 atoms): 67 to 296 s each on 16 vCPUs (AMD EPYC, Intel Xeon).", "relaxations with a learned potential, and not DFT, 5 runs (260 atoms): 7 to 16 s each on one shared H100.", "HSE06 relaxation in our DFT code (260 atoms): 35 s on one H200.", "HSE06 single point with a search for lower states in our DFT code (260 atoms): 1,199 s on 32 vCPUs (AMD EPYC).", "HSE06 relaxation in our DFT code, 3 runs (260 atoms): 374 to 1,165 s each on 32 vCPUs (AMD EPYC).", "HSE06 single point with a search for lower states in our DFT code, 4 runs (260 atoms): 62 to 79 s each on one H100.", "HISS single point with a search for lower states in our DFT code, 3 runs (260 atoms): 91 to 135 s each on one H100.", "HISS single point with a search for lower states in our DFT code (260 atoms): 1,479 s on 32 vCPUs (AMD EPYC).", "TASK single point with a search for lower states in our DFT code, 3 runs (260 atoms): 19 to 26 s each on one H100.", "TASK single point with a search for lower states in our DFT code (260 atoms): 177 s on 32 vCPUs (AMD EPYC).", "r²SCAN relaxation in our DFT code (260 atoms): 18 s on one H100.", "HSE06 relaxation in our DFT code, 4 runs (520 atoms): 41 to 152 s each on one H100."]}